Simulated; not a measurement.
{"material": "amorphous Ta₉₂Ti₈ oxide", "family": "optical oxide films and glasses", "design": {"base": "Ta", "second": "Ti", "second_percent": 8, "third": null, "third_percent": 0, "fourth": null, "fourth_percent": 0}, "nominal_atomic_percent": {"O": 71.1, "Ta": 26.59, "Ti": 2.31}, "method": "One cell of this glass, which learned potentials quenched from the melt and DFT then relaxed. One cell's values scatter about the glass's. Springs kept the hot anions from pairing. So fast a quench leaves more disorder than a real glass has, and the composition may really crystallise or unmix. VASP then calculated the cells in r²SCAN+rVV10 at one k-point, without spin. A cell counts as relaxed if no force is over 0.15 eV/Å. A learned potential proposes how the ions follow a strain or a field, and directions in which it slides are pinned. That can leave one cell's modulus a fifth too high. The moduli are Voigt's averages, an upper bound. Neighbours are counted within 1.32 times the cation's usual distance to its three nearest anions, and their means are over the cations. The mean bond length averages each kind of bond's median. The formation energy is from the elements' crystals and molecules, whose runs had their own cutoff and k-meshes, with no correction. The electrons' responses are plain r²SCAN's. The spectrum is of independent electrons on a finer mesh, with the empty bands raised by HSE06's shift. Tauc's line is fitted where α is 30,000 to 200,000 per cm, and no gap is given where it ends well below the cells' lowest transitions. The index is at 633 nm, from ε∞ in a finite field, with that spectrum's dispersion.", "check_against_measurements": {"summary": "Against measurements on dense films and bulk glasses of oxides and oxynitrides, this method's mean error, and its root-mean-square error in a change, were: density 1% low and 5% (45 cases); Young's modulus 18% low and 21% (29 cases); index 1% high and 3% (34 cases); dielectric constant κ 3% low and 37% (76 cases); Tauc gap 13% low and 23% (31 cases, and 1 with no value). Over amorphous materials of all sorts, they were 1% high and 2% for 50 bond lengths, and 1% high and 13% for 53 coordination numbers. No formation energy or thermal conductivity was compared.", "properties": {"density": {"bar": "met", "least_change_taken_as_resolved": "12%"}, "Young's modulus": {"bar": "missed, with an error in a change of 21% (23% among films), against a bar of 11% and 64% for predicting no change", "least_change_taken_as_resolved": "26%"}, "refractive index": {"bar": "missed, with an error in a change of 4.1% among films, against a bar of 3.5% and 19% for predicting no change", "least_change_taken_as_resolved": "7%"}, "dielectric constant κ": {"bar": "missed, with an error in a change of 37% (45% among films), against a bar of 15% and 90% for predicting no change", "least_change_taken_as_resolved": "57%"}, "Tauc gap": {"bar": "missed, with an error in a change of 23%, against a bar of 9% and 39% for predicting no change", "least_change_taken_as_resolved": "26%"}, "mean bond length": {"bar": "missed, with an error in a change of 2.7% among films, against a bar of 2% and 22% for predicting no change", "least_change_taken_as_resolved": "4%"}, "mean coordination number": {"bar": "missed, with an error in a change of 13% (15% among films), against a bar of 10% and 69% for predicting no change", "least_change_taken_as_resolved": "17%"}}}, "atoms_in_the_cell": {"O": 69, "Ta": 26, "Ti": 2}, "density_g_per_cm3": 7.257, "youngs_modulus_gpa": 83.579, "mean_coordination": 5.643, "mean_bond_length_angstrom": 1.963, "formation_energy_ev_per_atom": -3.021, "static_dielectric_constant": 19.236, "refractive_index": 2.116, "tauc_gap_ev": 4.547, "bulk_modulus_gpa": 62.601, "shear_modulus_gpa": 32.712, "electronic_dielectric_constant": 4.287, "hse06_gap_between_levels_at_gamma_ev": 4.342, "failures": [], "structure_from_the_learned_potential": {"cubic_cell_side_angstrom": 11.151, "positions_angstrom": {"O": [[2.87, 0.627, 4.14], [2.561, 3.952, 7.933], [1.749, 10.389, 8.301], [9.214, 10.42, 2.928], [6.974, 10.501, 4.594], [8.307, 7.136, 0.019], [10.062, 0.261, 8.514], [8.575, 9.874, 10.471], [5.397, 6.079, 9.851], [6.137, 9.767, 2.222], [7.175, 7.098, 6.531], [5.068, 3.288, 9.439], [8.596, 1.503, 6.765], [3.789, 1.24, 7.847], [7.293, 4.596, 0.358], [2.312, 4.968, 10.922], [4.832, 7.943, 7.945], [8.465, 3.897, 5.769], [3.8, 2.694, 5.853], [2.243, 9.277, 1.605], [1.516, 6.991, 0.94], [7.19, 7.934, 9.043], [4.004, 0.121, 1.859], [1.825, 1.925, 9.566], [7.383, 4.92, 8.247], [1.003, 9.865, 3.874], [2.403, 8.353, 9.836], [11.0, 9.432, 9.81], [1.182, 8.491, 6.895], [10.639, 10.608, 6.242], [10.83, 7.273, 10.623], [5.569, 9.412, 10.828], [1.157, 4.83, 2.02], [9.084, 8.696, 4.892], [1.655, 4.917, 5.543], [9.358, 7.282, 2.645], [6.648, 6.917, 2.161], [0.686, 7.427, 4.045], [3.128, 7.211, 5.686], [4.387, 0.863, 10.57], [9.688, 1.075, 0.132], [6.939, 0.78, 1.236], [1.854, 10.681, 10.888], [4.516, 4.493, 1.113], [8.275, 2.408, 9.196], [3.62, 8.925, 3.655], [4.165, 10.089, 8.736], [0.247, 5.231, 9.258], [10.855, 9.123, 1.48], [6.871, 9.75, 7.14], [7.891, 1.83, 3.69], [8.023, 4.667, 3.014], [10.536, 4.735, 4.087], [4.128, 7.261, 1.496], [9.624, 8.379, 8.018], [10.792, 2.886, 7.769], [1.091, 1.054, 1.849], [6.13, 2.655, 7.056], [9.925, 5.249, 0.976], [0.205, 3.382, 10.872], [9.984, 2.782, 2.303], [5.965, 8.04, 4.491], [2.974, 5.684, 3.367], [4.844, 5.198, 7.122], [3.131, 10.028, 6.143], [1.333, 1.399, 6.482], [6.827, 0.086, 9.367], [2.478, 6.63, 8.112], [10.376, 2.087, 4.834]], "Ta": [[1.046, 5.543, 3.852], [10.289, 8.726, 3.252], [8.24, 5.923, 1.522], [3.007, 1.008, 5.969], [8.716, 0.646, 9.753], [3.005, 5.587, 6.742], [2.92, 8.605, 8.087], [7.606, 0.136, 3.033], [11.055, 9.629, 7.832], [5.352, 8.128, 2.702], [10.453, 1.348, 6.48], [3.03, 5.703, 1.459], [0.933, 3.519, 8.939], [9.075, 3.45, 3.967], [2.817, 0.36, 9.569], [7.832, 3.158, 7.418], [5.41, 11.013, 0.637], [0.409, 5.511, 0.049], [2.241, 10.921, 2.519], [5.605, 4.518, 10.751], [6.269, 6.434, 8.017], [9.212, 8.236, 9.944], [2.313, 8.785, 4.929], [1.092, 8.789, 0.144], [6.046, 9.549, 8.896], [7.34, 8.803, 5.564]], "Ti": [[4.425, 2.961, 7.689], [10.913, 2.105, 1.025]]}}, "structure_relaxed_by_dft": {"cubic_cell_side_angstrom": 11.055, "positions_angstrom": {"O": [[2.759, 0.577, 4.094], [2.547, 3.907, 7.832], [1.729, 10.289, 8.29], [9.153, 10.384, 2.967], [6.923, 10.452, 4.648], [8.329, 7.263, 0.148], [9.953, 0.257, 8.388], [8.189, 9.716, 9.893], [5.255, 6.023, 9.726], [6.131, 9.856, 2.225], [7.094, 7.015, 6.437], [5.061, 3.239, 9.338], [8.446, 1.411, 6.66], [3.737, 1.23, 7.789], [7.28, 4.697, 0.3], [2.356, 4.831, 10.849], [4.909, 7.967, 7.928], [8.391, 3.893, 5.705], [3.74, 2.688, 5.769], [2.154, 9.097, 1.687], [1.529, 6.879, 0.928], [7.212, 7.664, 8.977], [4.036, 0.14, 1.756], [1.717, 1.87, 9.436], [7.351, 4.833, 8.231], [0.921, 9.759, 3.852], [2.345, 8.269, 9.744], [10.759, 9.413, 9.8], [1.251, 8.448, 6.793], [10.571, 10.473, 6.153], [10.814, 7.174, 10.437], [5.575, 9.223, 10.871], [1.125, 4.725, 1.969], [9.003, 8.633, 4.895], [1.459, 4.885, 5.581], [9.338, 7.154, 2.734], [6.643, 7.018, 2.115], [0.71, 7.355, 4.007], [3.11, 7.113, 5.478], [4.257, 1.031, 10.586], [9.671, 0.897, 0.1], [7.01, 0.87, 1.205], [1.882, 10.576, 10.92], [4.562, 4.429, 1.153], [8.178, 2.356, 9.134], [3.613, 9.039, 3.628], [4.189, 10.023, 8.817], [0.328, 5.183, 9.1], [10.676, 9.011, 1.448], [6.989, 9.705, 7.254], [7.661, 1.882, 3.708], [7.842, 4.659, 2.99], [10.385, 4.664, 3.97], [4.055, 7.155, 1.667], [9.688, 8.154, 7.867], [10.516, 2.91, 7.619], [1.099, 1.129, 1.828], [6.08, 2.639, 6.94], [9.851, 5.227, 0.918], [0.142, 3.33, 10.692], [9.761, 2.728, 2.186], [5.889, 8.052, 4.469], [2.93, 5.348, 3.415], [4.819, 5.112, 6.997], [3.173, 9.95, 6.17], [1.287, 1.446, 6.475], [6.509, 0.229, 9.637], [2.6, 6.606, 7.962], [10.226, 2.02, 4.707]], "Ta": [[0.984, 5.458, 3.829], [10.237, 8.698, 3.267], [8.22, 5.946, 1.586], [2.957, 1.005, 5.914], [8.604, 0.624, 9.68], [2.976, 5.523, 6.574], [2.98, 8.586, 8.032], [7.518, 0.16, 3.042], [10.989, 9.555, 7.772], [5.319, 8.173, 2.685], [10.323, 1.309, 6.368], [3.021, 5.548, 1.508], [0.868, 3.445, 8.738], [8.904, 3.403, 3.888], [2.832, 0.387, 9.546], [7.796, 3.099, 7.321], [5.531, 11.005, 0.486], [0.45, 5.41, 0.014], [2.315, 10.848, 2.371], [5.59, 4.489, 10.648], [6.213, 6.295, 7.915], [9.174, 8.075, 9.77], [2.283, 8.757, 4.88], [1.07, 8.684, 0.161], [6.148, 9.379, 8.977], [7.29, 8.777, 5.592]], "Ti": [[4.396, 2.953, 7.619], [10.805, 2.073, 0.982]]}}, "run_times": ["melt and quench on the learned potential PET-MAD-S 1.6 (with VASP's single points, to correct its pressure), 6 runs (97 to 100 atoms): 4,490 to 9,214 s each on 4 vCPUs (AMD EPYC, Intel Xeon).", "r²SCAN+rVV10 relaxation in VASP, 6 runs (97 to 100 atoms): 540 to 2,455 s each on 16 vCPUs (AMD EPYC, Intel Xeon).", "r²SCAN response to a field in VASP, 4 runs (97 to 100 atoms): 1,569 to 3,670 s each on 16 vCPUs (AMD EPYC).", "r²SCAN+rVV10 force constants in VASP, 4 runs (97 to 100 atoms): 611 to 1,099 s each on 16 vCPUs (AMD EPYC).", "r²SCAN+rVV10 elastic constants in VASP, 6 runs (97 to 100 atoms): 889 to 1,418 s each on 16 vCPUs (AMD EPYC, Intel Xeon).", "HSE06 levels in VASP, 4 runs (97 to 100 atoms): 264 to 354 s each on 16 vCPUs (AMD EPYC, Intel Xeon).", "r²SCAN optical spectrum in VASP, 4 runs (97 to 100 atoms): 375 to 970 s each on 16 vCPUs (AMD EPYC)."]}